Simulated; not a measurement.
{"formula": "Au2InGa", "space_group": "P2_1/m", "property": "optical response and colour of a metal", "method": {"name": "r²SCAN", "program": "dft", "known_error": "In our tests on 21 metals, its reflectance near 633 nm missed the measured one by 4 percentage points in the median, but by 19 to 28 in copper, TiN and AuAl₂, and in an earlier test by 38 in VN."}, "notes": ["The spectrum is that of independent particles, without local fields or spin–orbit coupling. The free electrons' damping isn't calculated, but taken as 0.1 eV. The transitions between bands are smeared by 0.1 eV, and their lifetimes, which would smooth peaks and dips, are left out.", "A reflectance is a flat surface's at normal incidence, and the colour is that of its mirror reflection in daylight. They and ε are means over polarisations. The film is free-standing and has that mean ε, and the sunlight is AM1.5G. The sphere is far smaller than the wavelength, and a value for a range is a mean over photon energy.", "r²SCAN puts the filled d bands of Au too high, so any transitions from them begin too low, in a true metal by some tenths of an eV.", "The lowest plasmon is taken as the first energy at which ε₁ rises through zero with an ε₂ under 2, or under 5 if that zero is sharp. The strongest peak of energy loss can lie far higher. Over 8 eV ε₁ often grazes zero, so the plasmon can be many eV wide, and another zero could have counted. Its energy hasn't been tested against measurement."], "structure": {"cell": {"a": 5.767, "b": 3.894, "c": 7.407, "beta": 109.3}, "sites": [["Au", "2e", 0.186, 0.25, 0.0093], ["Au", "2e", 0.197, 0.25, 0.5809], ["In", "2e", 0.7199, 0.25, 0.6775], ["Ga", "2e", 0.6594, 0.25, 0.1669]], "relaxed_in": "r²SCAN", "starting_structure": "a calculated one from the Alexandria database"}, "values": {"unscreened_plasma_energy_of_free_electrons_eV": 6.95, "least_unscreened_plasma_energy_over_polarisations_eV": 6.17, "polarisation_of_plasmon_and_onset": "in the direction in which the crystal conducts best", "lowest_plasmon_eV": 10.68, "interband_onset_eV": null, "reflectance_percent": {"450 nm": 79, "550 nm": 80, "633 nm": 80, "650 nm": 79}, "permittivity_at_633_nm": {"ε1": -28, "ε2": 25}, "interband_ε2": {"0.5 eV": 93, "0.75 eV": 72, "1 eV": 70, "1.25 eV": 47, "1.5 eV": 40, "2 eV": 23, "3 eV": 7.3, "5 eV": 3.8}, "plasmonic_quality_−ε1/ε2_at_633_nm": 1.1, "colour_CIELAB": {"L*": 92, "a*": 0, "b*": 1, "C*": 1}, "sunlight_absorbed_by_an_opaque_piece_percent": 20, "daylight_through_a_10_nm_film_percent": 16, "width_of_hyperbolic_range_eV": 0.0, "absorption_of_a_small_sphere_in_water_um2_per_um3": {"400 to 700 nm": 8.5, "700 to 1350 nm": 2.2}, "mean_interband_ε2_from_800_to_2500_nm": 62}, "ground_state": {"method": "r²SCAN", "program": "dft", "energy_above_hull_meV_per_atom": 18, "magnetic_order": "none"}, "notes_on_the_results": {"notes": ["The free electrons' plasma energy is 6.95 eV (7.7 along b, 6.9 at 4° from c and 6.2 nearly perpendicular to the bc plane). The plasmon is given for light polarised in the direction in which the crystal conducts best. With the transitions between bands, the lowest plasmon lies at 10.68 eV, where that polarisation's ε₁ rises through zero and ε₂, with the free electrons' part, is 1.5.", "For light polarised in the direction in which the crystal conducts best, the ε₂ of the transitions between bands is already over 1 at 0.3 eV, the lowest energy that is looked at, so no onset is given. A clear window, in which it stays under 1 just above the plasmon, is looked for only where the plasmon lies under 5 eV.", "At 633 nm, by axis, ε is −33 + 22i nearly perpendicular to the ab plane, −32 + 24i along b and −20 + 30i at 9° from a. Depending on the polarisation, the reflectance runs from 73 to 84%, a contrast of 10 points by the unrounded values.", "The absorption of a small sphere of it in water has no strong, clear peak between 0.5 and 5 eV, but rises to 132 μm² per μm³ by 5 eV. The sphere's plasmon needs ε₁ near −3.5 and a small ε₂."]}, "run_times": {"this_property": ["r²SCAN single point with independent-particle optics (8 atoms, 378 k-points, 189-point k-mesh for the optics, 112 bands, k·p interpolation between the k-points): 92 s on 4 vCPUs (AMD EPYC)."]}}